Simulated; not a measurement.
{"formula": "CH3KO4S", "space_group": "P2_1/c", "property": "orbital make-up of the electronic states", "method": {"name": "r²SCAN+rVV10, with Löwdin's projections of the states", "program": "our DFT code", "known_error": "In our tests on 61 crystals, our DFT code and VASP agreed within 0.05 eV on a centre and 1 point on a share nine times in ten, but another choice of orbitals often changes a share by 10 to 60% of itself, and typically moves a centre by 0.1 eV, or by 0.3 for an early metal's d and 0.7 for a metal's p."}, "notes": ["Our DFT code projects the states on free atoms' orbitals, made orthogonal by Löwdin's method, and our own script averages over energy, so counts and shares are approximate.", "A shell's centre is the mean energy of the middle 80% of its filled states, over all its element's atoms, and its marks are the means around their 10% and 90% points. Its count includes its share of the bonds, so a formally empty shell has one too.", "What a shell has below the lowest energy that is counted, as in the 2s bands of N, O and F, is left out, so its count can be short.", "Energies are from the valence-band top, and states are counted down to −12 eV, or −17 for K 3p. A shell may have gaps between its marks, so its centre is a mean and needn't be a level. Weight in a distant band can pull a mark far out, and the centre too.", "The shares of the highest filled and the lowest empty state are means over any states that are degenerate with them. Those within 0.3 eV can differ, since a flatter band nearby can outweigh that state.", "The remaining notes are on the crystal's structure and ground state.", "The gap in r²SCAN+rVV10 is typically 20 to 30% too narrow, by our tests."], "caution": "Some of these results are doubtful; see the notes after them.", "structure": {"cell": {"a": 9.024, "b": 6.864, "c": 7.281, "beta": 92.8}, "sites": [["K", "4e", 0.1349, 0.0899, 0.1657], ["H", "4e", 0.4233, 0.5466, 0.3843], ["H", "4e", 0.4738, 0.1131, 0.3108], ["H", "4e", 0.5009, 0.2148, 0.6306], ["C", "4e", 0.4504, 0.6644, 0.2911], ["O", "4e", 0.0795, 0.6939, 0.0519], ["O", "4e", 0.1579, 0.0315, 0.7966], ["O", "4e", 0.2722, 0.0518, 0.5049], ["O", "4e", 0.3165, 0.7379, 0.2001], ["S", "4e", 0.1982, 0.5744, 0.1325]], "relaxed_in": "r²SCAN+rVV10", "starting_structure": "a measured one from the Crystallography Open Database"}, "values": {"filled_shells": {"K 3p": {"electrons_per_atom": 6.0, "centre_eV": -10.76, "lower_mark_eV": -10.9, "upper_mark_eV": -10.6}, "H 1s": {"electrons_per_atom": 0.7, "centre_eV": -4.44, "lower_mark_eV": -8.9, "upper_mark_eV": -1.4}, "C 2p": {"electrons_per_atom": 3.0, "centre_eV": -4.57, "lower_mark_eV": -7.3, "upper_mark_eV": -1.9}, "O 2p": {"electrons_per_atom": 4.8, "centre_eV": -2.71, "lower_mark_eV": -6.6, "upper_mark_eV": -0.3}, "S 3p": {"electrons_per_atom": 1.2, "centre_eV": -5.72, "lower_mark_eV": -7.5, "upper_mark_eV": -3.0}}, "shares_within_0.3_eV_of_the_valence_band_top_percent": {"O 2p": 98, "C 2p": 1, "H 1s": 1, "the rest": 1}, "shares_within_0.3_eV_of_the_conduction_band_bottom_percent": {"C 2p": 14, "H 1s": 8, "O 2p": 7, "S 3p": 1, "the rest": 71}, "shares_of_the_highest_filled_state_percent": {"O 2p": 97, "C 2p": 1, "H 1s": 1, "the rest": 1}, "shares_of_the_lowest_empty_state_percent": {"C 2p": 14, "H 1s": 6, "O 2p": 6, "S 3p": 1, "the rest": 73}}, "ground_state": {"method": "r²SCAN+rVV10", "program": "our DFT code", "energy_above_hull_meV_per_atom": 143, "magnetic_order": "none"}, "notes_on_the_results": {"notes": ["The highest energy at which K 3p holds most of the states is −10.57 eV, and the next band begins 1.70 eV above that.", "The rest of the states lies in shells that aren't named, such as most elements' outer s, or in no orbital, as between the atoms. At the conduction-band bottom it is so large that the named shells are a poor description. Most metals' empty p shells aren't projected on, so their neighbours' counts and shares take in part of that weight."]}, "run_times": {"this_property": ["Our DFT code, r²SCAN+rVV10 single point with density of states (40 atoms, 48 k-points, 384-point k-mesh for the density of states): 49 s on 16 vCPUs (AMD EPYC)."]}}